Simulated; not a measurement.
{"material": "amorphous SiO₂/largely crystalline HfO₂ with an oxide layer of 75% Ga and 25% La", "family": "dipole layers between amorphous silica and largely crystalline hafnia", "design": {"dopant": "Ga", "codopant": "La", "share": 25}, "added_cations_1e14_per_cm2": {"Ga": 5.44, "La": 1.81}, "method": "Learned potentials made this structure. NEP89 quenched the two films, and PET-MAD relaxed them, and then, with every mass set to 25 u, melted the middle of the stack at 5000 K, held it at 3200 K for 4.5 ps, cooled it to 1400 K in 9 ps and then to 100 K, and relaxed it. r²SCAN at 500 eV (PAW, Γ point, dipole correction) then relaxed it for up to 12 steps, towards 0.12 eV/Å. Atoms tagged 0 stayed where the potentials put them, and those tagged 2 moved as one body. The undoped stacks' and crystalline oxides' values were calculated beforehand in the DFT code, with the same PAW files. A threshold shift is the vacuum step of a blank, which is the same stack with a layer of HfO₂, less this stack's.", "check_against_measurements": "This method missed its check: for six elements, differences between mean shifts were 0.32 V off, where 0.25 was allowed and predicting no change gives 0.44. That supports a large change's direction, and not its size. The other quantities are unchecked. No measured shift was compared for Ga.", "limits": "There is no silicon channel, gate metal or fixed charge, and the layer was put at the interface by hand. The potentials have no explicit long-range electrostatics. PET-MAD's energies favour large dipoles more than r²SCAN's do, so it probably exaggerates differences between layers. The slab's free faces can set its gap. The melt's height is fixed by an assumed volume for each oxide, which the added thickness mostly repeats.", "note": "This is one small glass. Its step scatters from glass to glass by 0.6 to 1.2 V, depending on the layer, so only the mean of many is a prediction. A state's shares are as the DFT code divides it among the atoms, and another division would give other shares.", "zero_of_the_shifts": "The blank only adds HfO₂ to HfO₂, which should shift nothing, yet its vacuum step lies 0.26 ± 0.05 V from that of the stack with no layer, for an unknown cause. So the zero of these shifts is unsure by about that much, and those from the blank were mostly more negative than the measured ones. This layer's mean shift is negative from the blank and positive from the stack with no layer, so the calculation doesn't show which way it moves a threshold.", "threshold_shift_of_all_cells_V": {"mean": -0.151, "standard_error": 0.07, "cells": 128, "mean_from_the_stack_with_no_layer": 0.114}, "r2SCAN": {"vacuum_step_hafnia_less_silica_eV": 0.207, "slab_gap_eV": 3.377, "highest_filled_state_shares": {"O": 0.96, "Si": 0.0, "Hf": 0.04, "La": 0.0, "Ga": 0.0}, "lowest_empty_state_shares": {"O": 0.52, "Si": 0.06, "Hf": 0.15, "La": 0.19, "Ga": 0.08}, "threshold_shift_V": -1.558, "largest_force_left_eV_per_angstrom": 0.109, "dopants": {"Ga": {"effective_coordination_number": 4.12, "oxygen_bond_angstrom": 1.87, "share_of_its_oxygens_on_Si": 0.15, "share_of_its_oxygens_on_Hf": 0.75}, "La": {"effective_coordination_number": 4.12, "oxygen_bond_angstrom": 2.353, "share_of_its_oxygens_on_Si": 0.2, "share_of_its_oxygens_on_Hf": 0.7}}, "Si_O_Si_bridges": 46, "oxygens_on_one_Si": 4, "O_O_bonds": 0}, "structure_from_the_learned_potentials": {"cell_angstrom": [10.5, 10.5, 29.0], "elements": "O O O O Si O O Si O Si O Si O O O O O Si Si O O Si Si Si O Si O O O Si O O O Si Si O O O Si O Si O O Si O Si O O Si O O O O O Si O O O O O O Si O Si Si O O O Si O O Si O O Hf O O O O O Hf O Hf Hf O O O Hf Hf O Hf Hf O O Hf Hf O O O O O O O O O Hf O O Hf Hf O O O O O O O Hf O O O Hf Hf Hf O Hf Hf O O O Hf O O O Hf O O O Hf O Hf O Hf O La O O O Ga O Ga Ga O O Ga O La O O O Ga O Ga O", "tags": "11101010110011101010101001111111010100000111000000000001100111001111000111221212221211212222211111112212122121221211212111211122221221122111212211111111111111111111", "positions_angstrom": [[2.857, 5.648, 11.616], [7.689, 8.127, 9.953], [8.885, 5.841, 18.158], [5.884, 2.443, 5.646], [0.883, 1.523, 11.738], [0.564, 1.267, 5.561], [7.379, 2.17, 12.325], [8.22, 1.629, 8.446], [9.004, 6.036, 9.366], [3.996, 5.224, 10.532], [4.979, 0.571, 7.411], [3.121, 4.092, 7.829], [6.773, 8.096, 12.803], [0.436, 9.139, 9.888], [1.235, 0.727, 18.503], [8.508, 2.124, 5.406], [9.206, 9.03, 12.032], [9.2, 8.319, 6.023], [1.534, 8.19, 9.134], [8.0, 7.351, 5.417], [5.685, 1.334, 9.691], [5.835, 0.018, 8.664], [7.655, 8.64, 11.527], [1.862, 1.843, 8.923], [3.276, 1.653, 5.777], [4.392, 7.815, 9.202], [8.573, 1.759, 9.986], [3.228, 4.925, 9.164], [9.164, 6.698, 15.053], [1.405, 6.322, 11.311], [8.431, 4.094, 10.971], [1.326, 6.703, 9.713], [7.012, 6.582, 7.694], [9.173, 5.511, 10.876], [3.934, 6.487, 6.316], [3.033, 8.586, 9.654], [9.583, 1.3, 7.643], [5.411, 6.386, 5.622], [4.66, 1.943, 6.596], [0.157, 7.94, 5.374], [6.974, 6.236, 6.093], [0.858, 10.432, 12.14], [3.196, 1.876, 9.871], [8.58, 2.571, 11.336], [1.915, 0.639, 7.832], [9.534, 1.0, 6.039], [1.792, 3.168, 7.961], [2.84, 7.321, 5.457], [8.152, 7.243, 8.654], [7.395, 0.229, 8.258], [2.162, 9.77, 5.571], [4.149, 7.168, 7.757], [7.429, 4.682, 5.775], [3.195, 5.057, 6.541], [1.643, 8.293, 5.954], [6.578, 0.315, 13.86], [4.853, 6.605, 10.227], [9.048, 9.944, 5.772], [7.467, 2.858, 7.688], [8.41, 6.514, 11.894], [4.779, 3.8, 10.859], [6.466, 0.807, 12.353], [4.41, 3.12, 7.685], [1.981, 0.748, 6.186], [4.614, 2.178, 10.558], [0.76, 1.726, 10.115], [5.444, 9.042, 9.103], [1.993, 2.241, 12.579], [7.337, 3.072, 6.08], [9.196, 7.953, 7.626], [1.437, 8.235, 7.551], [0.252, 9.069, 11.502], [0.479, 8.467, 19.851], [5.404, 2.215, 17.578], [2.121, 0.467, 23.198], [0.369, 6.865, 23.622], [0.468, 5.692, 19.537], [2.125, 9.713, 21.614], [7.764, 0.599, 17.463], [5.622, 9.721, 21.61], [9.12, 0.468, 23.196], [5.622, 7.194, 21.811], [9.344, 4.265, 19.487], [5.621, 0.47, 23.195], [2.344, 8.586, 17.888], [0.295, 3.485, 15.513], [5.621, 1.944, 21.805], [9.346, 2.566, 14.463], [7.372, 8.307, 22.094], [7.372, 4.425, 23.567], [5.621, 5.72, 23.199], [0.373, 3.053, 22.096], [3.873, 4.424, 23.571], [6.733, 5.688, 14.742], [10.496, 7.181, 18.313], [0.585, 2.053, 17.132], [3.921, 8.404, 19.935], [4.964, 9.481, 17.487], [9.194, 4.46, 13.785], [6.976, 10.163, 11.331], [0.372, 4.423, 23.567], [9.122, 7.189, 21.801], [1.491, 5.942, 14.087], [7.375, 6.867, 23.621], [1.501, 8.854, 15.277], [7.372, 3.057, 22.093], [2.122, 7.186, 21.808], [2.084, 3.287, 17.759], [3.87, 8.305, 22.098], [7.068, 9.298, 17.598], [7.372, 9.675, 23.569], [0.37, 9.672, 23.565], [3.332, 5.788, 18.731], [2.122, 1.936, 21.806], [3.65, 3.134, 19.903], [3.727, 7.356, 16.106], [3.869, 6.866, 23.626], [2.139, 4.444, 19.516], [9.123, 1.939, 21.807], [6.93, 9.125, 19.569], [9.47, 2.961, 17.833], [2.024, 9.728, 19.512], [3.871, 3.056, 22.096], [3.244, 9.529, 16.186], [8.996, 8.324, 17.358], [7.354, 2.535, 17.76], [2.121, 5.716, 23.2], [5.621, 4.472, 21.612], [3.871, 1.616, 23.622], [3.873, 9.674, 23.571], [7.592, 6.365, 16.642], [7.37, 1.618, 23.62], [9.119, 9.716, 21.611], [0.444, 3.2, 20.012], [4.201, 7.359, 18.106], [9.122, 4.466, 21.61], [0.371, 1.614, 23.625], [3.823, 0.432, 19.517], [3.639, 1.97, 18.256], [4.772, 3.375, 14.663], [9.121, 5.719, 23.194], [0.8, 6.391, 16.652], [0.372, 8.302, 22.093], [2.124, 4.465, 21.615], [9.699, 9.128, 15.214], [6.875, 4.491, 17.013], [9.873, 2.106, 12.279], [0.187, 5.262, 11.408], [2.079, 7.015, 15.393], [6.196, 7.156, 17.765], [6.04, 9.065, 14.234], [5.236, 9.782, 19.783], [10.201, 0.986, 15.518], [2.852, 1.015, 16.393], [6.294, 3.956, 15.302], [1.049, 7.755, 12.051], [3.603, 1.713, 14.144], [7.68, 2.654, 15.448], [7.612, 3.193, 19.688], [4.925, 1.395, 12.01], [0.081, 5.3, 15.019], [7.155, 8.531, 15.6], [8.12, 6.005, 13.612], [4.309, 9.65, 14.516]]}, "structure_after_r2SCAN": {"cell_angstrom": [10.5, 10.5, 29.0], "elements": "O O O O Si O O Si O Si O Si O O O O O Si Si O O Si Si Si O Si O O O Si O O O Si Si O O O Si O Si O O Si O Si O O Si O O O O O Si O O O O O O Si O Si Si O O O Si O O Si O O Hf O O O O O Hf O Hf Hf O O O Hf Hf O Hf Hf O O Hf Hf O O O O O O O O O Hf O O Hf Hf O O O O O O O Hf O O O Hf Hf Hf O Hf Hf O O O Hf O O O Hf O O O Hf O Hf O Hf O La O O O Ga O Ga Ga O O Ga O La O O O Ga O Ga O", "tags": "11101010110011101010101001111111010100000111000000000001100111001111000111221212221211212222211111112212122121221211212111211122221221122111212211111111111111111111", "positions_angstrom": [[2.773, 5.618, 11.622], [7.659, 8.156, 9.898], [8.351, 5.878, 18.008], [5.884, 2.443, 5.646], [0.82, 1.567, 11.708], [0.564, 1.267, 5.561], [7.42, 2.076, 12.366], [8.22, 1.629, 8.446], [8.984, 6.029, 9.344], [3.934, 5.223, 10.55], [4.979, 0.571, 7.411], [3.121, 4.092, 7.829], [6.704, 8.058, 12.813], [0.384, 9.122, 9.878], [0.712, 0.732, 18.293], [8.508, 2.124, 5.406], [9.158, 9.0, 12.034], [9.2, 8.319, 6.023], [1.489, 8.163, 9.146], [8.0, 7.351, 5.417], [5.686, 1.338, 9.691], [5.835, 0.018, 8.664], [7.631, 8.543, 11.508], [1.862, 1.843, 8.923], [3.276, 1.653, 5.777], [4.355, 7.817, 9.21], [8.54, 1.758, 9.99], [3.207, 4.934, 9.158], [8.724, 6.724, 14.939], [1.315, 6.308, 11.359], [8.286, 4.106, 10.916], [1.274, 6.681, 9.739], [7.012, 6.582, 7.694], [9.06, 5.517, 10.866], [3.934, 6.487, 6.316], [2.99, 8.57, 9.656], [9.583, 1.3, 7.643], [5.411, 6.386, 5.622], [4.66, 1.943, 6.596], [0.157, 7.94, 5.374], [6.974, 6.236, 6.093], [0.752, 10.479, 12.102], [3.2, 1.858, 9.854], [8.558, 2.604, 11.317], [1.915, 0.639, 7.832], [9.534, 1.0, 6.039], [1.792, 3.168, 7.961], [2.84, 7.321, 5.457], [8.152, 7.243, 8.654], [7.395, 0.229, 8.258], [2.162, 9.77, 5.571], [4.149, 7.168, 7.757], [7.429, 4.682, 5.775], [3.195, 5.057, 6.541], [1.643, 8.293, 5.954], [6.504, 0.224, 13.835], [4.796, 6.611, 10.252], [9.048, 9.944, 5.772], [7.467, 2.858, 7.688], [8.243, 6.577, 11.792], [4.748, 3.805, 10.849], [6.426, 0.74, 12.331], [4.41, 3.12, 7.685], [1.981, 0.748, 6.186], [4.602, 2.179, 10.56], [0.732, 1.745, 10.076], [5.401, 9.052, 9.097], [2.003, 2.253, 12.462], [7.337, 3.072, 6.08], [9.196, 7.953, 7.626], [1.437, 8.235, 7.551], [0.206, 9.084, 11.499], [-0.092, 8.456, 19.667], [4.678, 2.344, 17.294], [1.468, 0.429, 23.027], [-0.284, 6.827, 23.451], [-0.139, 5.673, 19.421], [1.472, 9.675, 21.443], [7.041, 0.668, 17.423], [4.969, 9.683, 21.439], [8.467, 0.43, 23.025], [4.969, 7.156, 21.64], [8.692, 4.298, 19.35], [4.968, 0.432, 23.024], [1.825, 8.593, 17.694], [-0.351, 3.492, 15.443], [4.968, 1.906, 21.634], [8.692, 2.57, 14.379], [6.72, 8.269, 21.923], [6.719, 4.387, 23.396], [4.968, 5.682, 23.028], [-0.28, 3.015, 21.925], [3.22, 4.386, 23.4], [6.247, 5.824, 14.597], [9.999, 7.15, 18.159], [-0.139, 2.123, 17.083], [3.307, 8.378, 19.766], [4.457, 9.436, 17.389], [8.646, 4.479, 13.653], [6.92, 10.084, 11.323], [-0.282, 4.385, 23.396], [8.469, 7.151, 21.63], [1.037, 5.857, 13.942], [6.722, 6.829, 23.45], [1.08, 8.801, 15.054], [6.719, 3.019, 21.922], [1.468, 7.148, 21.637], [1.448, 3.277, 17.576], [3.217, 8.267, 21.927], [6.577, 9.303, 17.568], [6.719, 9.637, 23.398], [-0.283, 9.635, 23.394], [2.696, 5.778, 18.574], [1.469, 1.898, 21.635], [2.997, 3.095, 19.73], [3.262, 7.297, 15.965], [3.216, 6.828, 23.455], [1.512, 4.416, 19.356], [8.47, 1.901, 21.635], [6.352, 9.076, 19.504], [8.728, 3.022, 17.687], [1.453, 9.708, 19.332], [3.218, 3.018, 21.925], [2.817, 9.468, 15.999], [8.52, 8.375, 17.284], [6.622, 2.606, 17.651], [1.468, 5.678, 23.028], [4.968, 4.434, 21.441], [3.218, 1.578, 23.451], [3.22, 9.636, 23.4], [7.064, 6.432, 16.528], [6.717, 1.58, 23.448], [8.466, 9.679, 21.44], [-0.22, 3.168, 19.795], [3.663, 7.306, 17.981], [8.469, 4.428, 21.439], [-0.282, 1.576, 23.454], [3.242, 0.414, 19.339], [2.97, 1.938, 18.072], [4.262, 3.664, 14.376], [8.468, 5.681, 23.022], [0.322, 6.368, 16.493], [-0.281, 8.264, 21.922], [1.471, 4.427, 21.444], [9.271, 9.128, 15.118], [6.29, 4.58, 16.882], [9.863, 2.229, 12.233], [0.058, 5.28, 11.417], [1.617, 6.953, 15.243], [5.676, 7.151, 17.704], [5.733, 9.037, 14.154], [4.635, 9.752, 19.615], [9.544, 1.016, 15.457], [2.438, 0.925, 16.182], [5.741, 4.129, 15.164], [1.027, 7.785, 12.037], [3.452, 1.754, 14.145], [7.014, 2.713, 15.311], [6.921, 3.236, 19.55], [4.927, 1.4, 12.005], [-0.421, 5.28, 14.879], [6.699, 8.483, 15.584], [7.663, 6.127, 13.497], [4.03, 9.645, 14.389]]}, "run_times": ["melt and quench of 2 cells with the learned potential PET-MAD, 64 runs (164 atoms): 2,254 to 5,695 s each on 4 vCPUs (AMD EPYC, Intel Xeon).", "r²SCAN relaxation, 128 runs (164 atoms): 129 to 1,368 s each on 16 vCPUs (AMD EPYC, Intel Xeon).", "HSE06 single point, 4 runs (164 atoms): 398 to 776 s each on 16 vCPUs (AMD EPYC)."]}